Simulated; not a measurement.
{"formula": "CsLiHgTe2", "space_group": "I-4m2", "property": "point defect", "of": {"defect": "Ba on Cs's site"}, "method": {"name": "DD-RSH-CAM supercell at one k-point, with the atoms held where r²SCAN+rVV10 left them after a search in PBEsol, and corrected for its size", "program": "VASP 6.6.1, with our DFT code for the band gap and the permittivities, and pydefect 0.10.1 for the correction", "known_error": "Seventeen donors' levels were 0.19 eV from measured ones on average, but the six deeper than 0.1 eV were 0.4 off and the worst 1.7."}, "notes": ["Charges from +1 to −1 were calculated, in a supercell of 50 atoms whose images lie 10.7 Å apart. There, at one mean-value k-point, away from Γ, VASP relaxed eleven defect structures with PBEsol, and then, with r²SCAN+rVV10, the best at each charge that the defect held. A relaxation stops, often at its first step in the second functional, once it is predicted to gain under 4 meV more in the first or 8 meV in the second, and that gain is counted. One that runs out of steps may have up to 50 meV left. The size correction (after Kumagai and Oba) uses a static permittivity of 10.1 to 13.8 by axis.", "VASP then ran DD-RSH-CAM on four of the defect's structures and on the perfect cell, with the atoms held. Those are the states that were stable in r²SCAN or might become so, and the hybrid hasn't tested any other charge. The valence-band top is the perfect cell's highest level, moved by r²SCAN's step from its k-point to the true top, and the gap of 2.0 eV is DD-RSH-CAM's by our DFT code. These values leave out spin–orbit coupling, which narrows the ground state's gap by 0.22 eV. DD-RSH-CAM's share of exact exchange falls from 100% at short range to 15% at long range, which is the inverse of the crystal's electronic permittivity, and is half way between at 0.4 Å.", "This Ba has its usual valence at a charge of +1, so at −1 the last electrons may be trapped on the host's atoms beside it. Only the nearest neighbours are listed, so longer bonds may be left out.", "The remaining notes are on the crystal's structure and ground state.", "Without spin–orbit coupling, a narrow gap in r²SCAN+rVV10 of a compound of Sb, Te, Hg or Tl can be too wide as well as too narrow.", "With spin–orbit coupling a gap in r²SCAN+rVV10 is usually too narrow, so it needn't be nearer the real one than the gap without."], "caution": "Some of these results are doubtful; see the notes after them.", "structure": {"cell": {"a": 4.621, "c": 15.528}, "sites": [["Cs", "2a", 0, 0, 0], ["Li", "2c", 0, 0.5, 0.25], ["Hg", "2d", 0, 0.5, 0.75], ["Te", "4e", 0, 0, 0.3593]], "relaxed_in": "r²SCAN+rVV10", "starting_structure": "a guess, made by putting other elements into another crystal's structure, and relaxing or resizing it with learned potentials"}, "values": {"host_band_gap_eV": 1.95, "stable_charges": [1, -1], "further_charges_may_be_stable": true, "transition_levels": [{"charges": "+1/-1", "above_valence_band_eV": 1.9, "below_conduction_band_eV": 0.05}]}, "ground_state": {"method": "r²SCAN+rVV10", "program": "our DFT code", "energy_above_hull_meV_per_atom": 0, "magnetic_order": "none"}, "notes_on_the_results": {"notes": ["As the Fermi level rises through the gap, the defect's charge goes from +1 to −1. (+1/−1) lies 1.90 eV above the valence-band top and 0.05 eV below the conduction-band bottom. It takes more than one electron at once, but there the charge 0 lies 0.04 eV higher by a hydrogen-like estimate, so near that a negative U isn't shown.", "Counting from the valence-band top, the study from r²SCAN+rVV10's energies, in HSE06's gap of 1.5 eV, has (+1/0) shallow, about 0.015 eV from the conduction-band bottom by a hydrogen-like model.", "At a charge of +1, it has 8 Te at 3.73 to 3.90 Å, 4 Li at 4.44 to 4.61 Å, 4 Hg at 4.46 to 4.59 Å and 4 Cs at 4.71 Å, where Cs had 8 Te at 3.93 Å, 4 Li at 4.52 Å, 4 Hg at 4.52 Å and 4 Cs at 4.62 Å. At a charge of −1, it has 7 Te at 3.42 to 4.02 Å, 4 Hg at 4.37 to 4.66 Å, 4 Li at 4.42 to 4.66 Å and 3 Cs at 4.49 to 4.79 Å, where Cs had 8 Te at 3.93 Å, 4 Li at 4.52 Å, 4 Hg at 4.52 Å and 4 Cs at 4.62 Å (of which 1 Cs is now 5.00 Å away and 1 Te is now 4.30 Å away), and lies 0.3 Å off the site, and 2 Te atoms have moved 0.6 to 0.8 Å towards the defect's site.", "A charge of 0 came out stable in r²SCAN, and here its energy is only an estimate, so the level that skips it may be false.", "The level (+1/−1) lies so near the conduction-band bottom that the charge −1 may not be stable.", "The remaining notes are on the crystal's structure and ground state.", "Learned potentials relaxed some other structures of this formula and put them higher, and DFT didn't calculate them, so one may still be lower."]}, "run_times": {"this_property": ["Our DFT code, r²SCAN DFPT permittivity and Born charges with their ground state (5 atoms, 147 k-points, 588-point k-mesh for the density and further k-points of its own for the field's response): 2.2 min on 4 vCPUs (Intel Xeon).", "Our DFT code, RPA@r²SCAN dielectric matrix at one q-point with its ground state (5 atoms, 9 k-points, 692 empty bands, 150 eV screening cutoff): 25 s on 16 vCPUs (Intel Xeon).", "Our DFT code, DD-RSH-CAM single point (5 atoms, 147 k-points): 71 s on 16 vCPUs (Intel Xeon).", "Our DFT code, r²SCAN single point, 2 runs (5 atoms): 5 s (75 k-points) and 7 s (243 k-points) on 4 vCPUs (Intel Xeon).", "Our DFT code, r²SCAN single point with band energies, 3 runs (5 atoms): from 9 s (75 k-points, bands at 3 k-points) to 16 s (75 k-points, bands at 54 k-points) on 4 vCPUs (Intel Xeon), summing to 36 s.", "Our DFT code, HSE06 single point (5 atoms, 147 k-points): 51 s on 16 vCPUs (Intel Xeon).", "Our DFT code, r²SCAN DFPT Γ-point phonons, permittivity and Born charges with their ground state (5 atoms, 147 k-points, 588-point k-mesh for the density and further k-points of its own for the field's response): 61 s on 16 vCPUs (Intel Xeon).", "pydefect, finite-size charge corrections, 19 runs: 2 to 4 s each on 4 vCPUs (AMD EPYC), summing to 54 s.", "Its runs, timed or not, include those on the perfect crystal, and the semilocal search for the defect's structures."]}}